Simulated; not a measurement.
{"series": "ZrO2 with 2n Y on cation sites and n anion vacancies, in a cell of 32 formula units, with the dopants in quasi-random arrangement 3, stress-free", "what_changes": "the number n", "about": "These values are gathered from the members' own records, and the series may have further members that aren't given here. A pair of members is compared in the methods that have both. The methods disagree on it if two put it in opposite orders, each by more than any stated margin, and it's otherwise too close to tell if one is within that margin. Signs are counted likewise. A percentage is null where the mean size is within the margin. Agreement between methods doesn't show that they're right.", "quantities": [{"quantity": "the monoclinic (P2₁/c) phase's energy over the polar phase's, in meV per formula unit", "methods_and_checks": ["DFT, from structures that the learned potential PET-MAD proposed. Each semilocal functional has its own relaxations, and any other method is a single point on those of r²SCAN+rVV10. The nearest checks against measurements follow, for r²SCAN+rVV10. The tetragonal phase's energy over the monoclinic's at 0 K, against the heats of that change in hot HfO2 and ZrO2: 28% too high on 2 values (mark 30%); the change is 98% off. This missed our marks. Whether the dopants with which one lab found a high remanent polarisation (Y, La, Sr, Ba, Nd, Sm and Er) favour polar over monoclinic HfO2, at 6.25%, more than those with a low one (Al, Ga, In, Mg, Co and Ni): 42 of 42 pairs go the right way. This met our marks. The order within either group wasn't tested. Which way HfO2's phases move with more Y, Sr, Ba, Mg or Ce, against experiment: 5 of 6 go the right way. This met our marks. The wrong one is Mg's."], "members": [{"member": "n = 0 (Zr32O64)", "r²SCAN+rVV10": -34.2, "r²SCAN": -50.4, "PBEsol": -52.7, "LDA": -39.5, "HSE06": -62.7, "RPA@r²SCAN": -39.3}, {"member": "n = 1 (Zr30Y2O63)", "r²SCAN+rVV10": -25.7, "r²SCAN": -41.5, "PBEsol": -43.4, "LDA": -29.6, "HSE06": -54.2}, {"member": "n = 2 (Zr28Y4O62)", "r²SCAN": -29.0, "PBEsol": -32.0, "LDA": -17.1, "HSE06": -43.8}]}, {"quantity": "the tetragonal (P4₂/nmc) phase's energy over the polar phase's, in meV per formula unit", "methods_and_checks": ["DFT, from structures that the learned potential PET-MAD proposed. Each semilocal functional has its own relaxations, and any other method is a single point on those of r²SCAN+rVV10. The nearest checks against measurements follow, for r²SCAN+rVV10. The tetragonal phase's energy over the monoclinic's at 0 K, against the heats of that change in hot HfO2 and ZrO2: 28% too high on 2 values (mark 30%); the change is 98% off. This missed our marks. Whether the dopants with which one lab found a high remanent polarisation (Y, La, Sr, Ba, Nd, Sm and Er) favour polar over monoclinic HfO2, at 6.25%, more than those with a low one (Al, Ga, In, Mg, Co and Ni): 42 of 42 pairs go the right way. This met our marks. The order within either group wasn't tested. Which way HfO2's phases move with more Y, Sr, Ba, Mg or Ce, against experiment: 5 of 6 go the right way. This met our marks. The wrong one is Mg's."], "members": [{"member": "n = 0 (Zr32O64)", "r²SCAN+rVV10": 26.8, "r²SCAN": 30.4, "PBEsol": 26.0, "LDA": 10.1, "HSE06": 31.7, "RPA@r²SCAN": 24.3}, {"member": "n = 1 (Zr30Y2O63)", "r²SCAN+rVV10": -4.7, "r²SCAN": 2.6, "PBEsol": -3.9, "LDA": -25.1, "HSE06": 3.6}, {"member": "n = 2 (Zr28Y4O62)", "r²SCAN": -35.0, "PBEsol": -40.4, "LDA": -61.8, "HSE06": -35.4}]}, {"quantity": "the polar phase's gap, in eV", "methods_and_checks": ["DFT, from structures that the learned potential PET-MAD proposed. Each semilocal functional has its own relaxations, and any other method is a single point on those of r²SCAN+rVV10. The gap counts a defect's level. The nearest checks against measurements follow. The HSE06 gap, against a film of Hf0.5Zr0.5O2: 6% too high on 1 value (mark 10%). This met our marks."], "members": [{"member": "n = 0 (Zr32O64)", "r²SCAN+rVV10": 4.4, "r²SCAN": 4.4, "PBEsol": 3.87, "LDA": 3.9, "HSE06": 5.52, "G₀W₀@r²SCAN": 5.76}, {"member": "n = 1 (Zr30Y2O63)", "r²SCAN+rVV10": 3.93, "r²SCAN": 3.99, "PBEsol": 3.51, "LDA": 3.49, "HSE06": 5.03}, {"member": "n = 2 (Zr28Y4O62)", "r²SCAN+rVV10": 4.02, "r²SCAN": 4.05, "PBEsol": 3.56, "LDA": 3.54, "HSE06": 5.09}], "agreement": {"margin": 0.03, "all methods": {"on_each_member's_sign": {"agree": 3, "disagree": 0}, "on_each_pair's_order": {"agree": 3, "disagree": 0}}, "r²SCAN against r²SCAN+rVV10": {"on_each_member's_sign": {"agree": 3, "disagree": 0}, "on_each_pair's_order": {"agree": 3, "disagree": 0}, "mean_difference": 0.03, "mean_absolute_difference_as_percent_of_the_mean_size": 0.7, "mean_absolute_difference_in_changes_between_members_as_percent_of_their_mean_size": 12.8}, "PBEsol against r²SCAN+rVV10": {"on_each_member's_sign": {"agree": 3, "disagree": 0}, "on_each_pair's_order": {"agree": 3, "disagree": 0}, "mean_difference": -0.47, "mean_absolute_difference_as_percent_of_the_mean_size": 11.4, "mean_absolute_difference_in_changes_between_members_as_percent_of_their_mean_size": 23.4}, "LDA against r²SCAN+rVV10": {"on_each_member's_sign": {"agree": 3, "disagree": 0}, "on_each_pair's_order": {"agree": 3, "disagree": 0}, "mean_difference": -0.473, "mean_absolute_difference_as_percent_of_the_mean_size": 11.5, "mean_absolute_difference_in_changes_between_members_as_percent_of_their_mean_size": 12.8}, "HSE06 against r²SCAN+rVV10": {"on_each_member's_sign": {"agree": 3, "disagree": 0}, "on_each_pair's_order": {"agree": 3, "disagree": 0}, "mean_difference": 1.1, "mean_absolute_difference_as_percent_of_the_mean_size": 26.6, "mean_absolute_difference_in_changes_between_members_as_percent_of_their_mean_size": 10.6}}}, {"quantity": "the barrier to uniform reversal by the tetragonal structure, in meV per formula unit", "methods_and_checks": ["DFT, from structures that the learned potential PET-MAD proposed. Each semilocal functional has its own relaxations, and any other method is a single point on those of r²SCAN+rVV10. A barrier is its top over the starting state, so it leaves out the larger climb from any lower structure on the way. Barriers have no measured values. The nearest checks against measurements follow, for r²SCAN+rVV10. The steepest slope of a uniform reversal's energy against its polarisation, on the route where it's least, against the coercive fields along c of (111) HfO2 films with Ce, Y or Zr: 7.7 times as large on 5 values (mark 50%). This missed our marks. Films switch by nuclei and moving walls."], "members": [{"member": "n = 0 (Zr32O64)", "r²SCAN+rVV10": 42.2, "r²SCAN": 40.8, "PBEsol": 41.5, "LDA": 39.0, "HSE06": 41.1, "RPA@r²SCAN": 45.6}, {"member": "n = 1 (Zr30Y2O63)", "r²SCAN+rVV10": 24.8, "r²SCAN": 24.6, "PBEsol": 25.0, "LDA": 21.7, "HSE06": 24.6}, {"member": "n = 2 (Zr28Y4O62)", "note": "No value, as the reversed state distorted past our own limits for counting it as that phase, or changed its variant."}], "agreement": {"margin": 2.0, "all methods": {"on_each_member's_sign": {"agree": 2, "disagree": 0}, "on_each_pair's_order": {"agree": 1, "disagree": 0}}, "r²SCAN against r²SCAN+rVV10": {"on_each_member's_sign": {"agree": 2, "disagree": 0}, "on_each_pair's_order": {"agree": 1, "disagree": 0}, "mean_difference": -0.8, "mean_absolute_difference_as_percent_of_the_mean_size": 2.4, "mean_absolute_difference_in_changes_between_members_as_percent_of_their_mean_size": 6.9}, "PBEsol against r²SCAN+rVV10": {"on_each_member's_sign": {"agree": 2, "disagree": 0}, "on_each_pair's_order": {"agree": 1, "disagree": 0}, "mean_difference": -0.25, "mean_absolute_difference_as_percent_of_the_mean_size": 1.3, "mean_absolute_difference_in_changes_between_members_as_percent_of_their_mean_size": 5.2}, "LDA against r²SCAN+rVV10": {"on_each_member's_sign": {"agree": 2, "disagree": 0}, "on_each_pair's_order": {"agree": 1, "disagree": 0}, "mean_difference": -3.15, "mean_absolute_difference_as_percent_of_the_mean_size": 9.4, "mean_absolute_difference_in_changes_between_members_as_percent_of_their_mean_size": 0.6}, "HSE06 against r²SCAN+rVV10": {"on_each_member's_sign": {"agree": 2, "disagree": 0}, "on_each_pair's_order": {"agree": 1, "disagree": 0}, "mean_difference": -0.65, "mean_absolute_difference_as_percent_of_the_mean_size": 1.9, "mean_absolute_difference_in_changes_between_members_as_percent_of_their_mean_size": 5.2}}}, {"quantity": "the barrier to uniform reversal across the cation planes, in meV per formula unit", "methods_and_checks": ["DFT, from structures that the learned potential PET-MAD proposed. Each semilocal functional has its own relaxations, and any other method is a single point on those of r²SCAN+rVV10. A barrier is its top over the starting state, so it leaves out the larger climb from any lower structure on the way. Barriers have no measured values. The nearest checks against measurements follow, for r²SCAN+rVV10. The steepest slope of a uniform reversal's energy against its polarisation, on the route where it's least, against the coercive fields along c of (111) HfO2 films with Ce, Y or Zr: 7.7 times as large on 5 values (mark 50%). This missed our marks. Films switch by nuclei and moving walls."], "members": [{"member": "n = 0 (Zr32O64)", "r²SCAN+rVV10": 129.1, "r²SCAN": 142.4, "PBEsol": 134.8, "LDA": 130.7, "HSE06": 163.8, "RPA@r²SCAN": 144.0}, {"member": "n = 1 (Zr30Y2O63)", "r²SCAN+rVV10": 149.7, "r²SCAN": 160.1, "PBEsol": 150.8, "LDA": 149.8, "HSE06": 179.2}, {"member": "n = 2 (Zr28Y4O62)", "note": "No value, as the reversed state distorted past our own limits for counting it as that phase, or changed its variant."}], "agreement": {"margin": 2.0, "all methods": {"on_each_member's_sign": {"agree": 2, "disagree": 0}, "on_each_pair's_order": {"agree": 1, "disagree": 0}}, "r²SCAN against r²SCAN+rVV10": {"on_each_member's_sign": {"agree": 2, "disagree": 0}, "on_each_pair's_order": {"agree": 1, "disagree": 0}, "mean_difference": 11.9, "mean_absolute_difference_as_percent_of_the_mean_size": 8.5, "mean_absolute_difference_in_changes_between_members_as_percent_of_their_mean_size": 14.1}, "PBEsol against r²SCAN+rVV10": {"on_each_member's_sign": {"agree": 2, "disagree": 0}, "on_each_pair's_order": {"agree": 1, "disagree": 0}, "mean_difference": 3.4, "mean_absolute_difference_as_percent_of_the_mean_size": 2.4, "mean_absolute_difference_in_changes_between_members_as_percent_of_their_mean_size": 22.3}, "LDA against r²SCAN+rVV10": {"on_each_member's_sign": {"agree": 2, "disagree": 0}, "on_each_pair's_order": {"agree": 1, "disagree": 0}, "mean_difference": 0.85, "mean_absolute_difference_as_percent_of_the_mean_size": 0.6, "mean_absolute_difference_in_changes_between_members_as_percent_of_their_mean_size": 7.3}, "HSE06 against r²SCAN+rVV10": {"on_each_member's_sign": {"agree": 2, "disagree": 0}, "on_each_pair's_order": {"agree": 1, "disagree": 0}, "mean_difference": 32.1, "mean_absolute_difference_as_percent_of_the_mean_size": 23.0, "mean_absolute_difference_in_changes_between_members_as_percent_of_their_mean_size": 25.2}}}, {"quantity": "the barrier on the lowest free path found, in meV per formula unit", "methods_and_checks": ["DFT, from structures that the learned potential PET-MAD proposed. Each semilocal functional has its own relaxations, and any other method is a single point on those of r²SCAN+rVV10. A barrier is its top over the starting state, so it leaves out the larger climb from any lower structure on the way. On a free path the rows of atoms needn't reverse in step, so its barrier depends on the cell's size. The main method is r²SCAN+rVV10. The other methods have only the saddle that is highest in the main one. Barriers have no measured values. The nearest checks against measurements follow, for r²SCAN+rVV10. The steepest slope of a uniform reversal's energy against its polarisation, on the route where it's least, against the coercive fields along c of (111) HfO2 films with Ce, Y or Zr: 7.7 times as large on 5 values (mark 50%). This missed our marks. Films switch by nuclei and moving walls."], "members": [{"member": "n = 0 (Zr32O64)", "note": "Its rows are in step at its top.", "r²SCAN+rVV10": 42.2, "r²SCAN": 40.8, "PBEsol": 41.6, "LDA": 38.3, "HSE06": 40.9}, {"member": "n = 1 (Zr30Y2O63)", "r²SCAN+rVV10": 15.5, "r²SCAN": 16.6, "PBEsol": 15.9, "LDA": 10.7, "HSE06": 16.2}, {"member": "n = 2 (Zr28Y4O62)", "note": "No value, for a reason that its own record gives."}], "agreement": {"margin": 2.0, "all methods": {"on_each_member's_sign": {"agree": 2, "disagree": 0}, "on_each_pair's_order": {"agree": 1, "disagree": 0}}, "r²SCAN against r²SCAN+rVV10": {"on_each_member's_sign": {"agree": 2, "disagree": 0}, "on_each_pair's_order": {"agree": 1, "disagree": 0}, "mean_difference": -0.15, "mean_absolute_difference_as_percent_of_the_mean_size": 4.3, "mean_absolute_difference_in_changes_between_members_as_percent_of_their_mean_size": 9.4}, "PBEsol against r²SCAN+rVV10": {"on_each_member's_sign": {"agree": 2, "disagree": 0}, "on_each_pair's_order": {"agree": 1, "disagree": 0}, "mean_difference": -0.1, "mean_absolute_difference_as_percent_of_the_mean_size": 1.7, "mean_absolute_difference_in_changes_between_members_as_percent_of_their_mean_size": 3.7}, "LDA against r²SCAN+rVV10": {"on_each_member's_sign": {"agree": 2, "disagree": 0}, "on_each_pair's_order": {"agree": 1, "disagree": 0}, "mean_difference": -4.35, "mean_absolute_difference_as_percent_of_the_mean_size": 15.1, "mean_absolute_difference_in_changes_between_members_as_percent_of_their_mean_size": 3.4}, "HSE06 against r²SCAN+rVV10": {"on_each_member's_sign": {"agree": 2, "disagree": 0}, "on_each_pair's_order": {"agree": 1, "disagree": 0}, "mean_difference": -0.3, "mean_absolute_difference_as_percent_of_the_mean_size": 3.5, "mean_absolute_difference_in_changes_between_members_as_percent_of_their_mean_size": 7.5}}}, {"quantity": "the polarisation that reverses by the tetragonal structure, in μC/cm²", "methods_and_checks": ["DFT, from structures that the learned potential PET-MAD proposed. Each semilocal functional has its own relaxations, and any other method is a single point on those of r²SCAN+rVV10. The nearest checks against measurements follow, for r²SCAN+rVV10. The polarisation by the tetragonal route, against spontaneous ones inferred from Y-doped HfO2 films: 12% off on 3 values (mark 20%). This met our marks. That polarisation, against √3 times the remanent one of (111) HfO2 films with Ce, Y or Zr: 2.1 times as large on 5 values (mark 20%); the changes are 46% off; 2 of 2 go the right way. This missed our marks. A remanent value counts only the part of a film that is polar and switches."], "members": [{"member": "n = 0 (Zr32O64)", "r²SCAN+rVV10": 53.7, "r²SCAN": 51.7, "PBEsol": 54.5, "LDA": 56.4}, {"member": "n = 1 (Zr30Y2O63)", "r²SCAN+rVV10": 48.0, "r²SCAN": 46.3, "PBEsol": 48.9, "LDA": 50.3}, {"member": "n = 2 (Zr28Y4O62)", "note": "No value, as the reversed state distorted past our own limits for counting it as that phase, or changed its variant."}], "agreement": {"margin": 0.3, "all methods": {"on_each_member's_sign": {"agree": 2, "disagree": 0}, "on_each_pair's_order": {"agree": 1, "disagree": 0}}, "r²SCAN against r²SCAN+rVV10": {"on_each_member's_sign": {"agree": 2, "disagree": 0}, "on_each_pair's_order": {"agree": 1, "disagree": 0}, "mean_difference": -1.85, "mean_absolute_difference_as_percent_of_the_mean_size": 3.6, "mean_absolute_difference_in_changes_between_members_as_percent_of_their_mean_size": 5.3}, "PBEsol against r²SCAN+rVV10": {"on_each_member's_sign": {"agree": 2, "disagree": 0}, "on_each_pair's_order": {"agree": 1, "disagree": 0}, "mean_difference": 0.85, "mean_absolute_difference_as_percent_of_the_mean_size": 1.7, "mean_absolute_difference_in_changes_between_members_as_percent_of_their_mean_size": 1.8}, "LDA against r²SCAN+rVV10": {"on_each_member's_sign": {"agree": 2, "disagree": 0}, "on_each_pair's_order": {"agree": 1, "disagree": 0}, "mean_difference": 2.5, "mean_absolute_difference_as_percent_of_the_mean_size": 4.9, "mean_absolute_difference_in_changes_between_members_as_percent_of_their_mean_size": 7.0}}}, {"quantity": "the polarisation that reverses across the cation planes, in μC/cm²", "methods_and_checks": ["DFT, from structures that the learned potential PET-MAD proposed. Each semilocal functional has its own relaxations, and any other method is a single point on those of r²SCAN+rVV10. The nearest checks against measurements follow, for r²SCAN+rVV10. The polarisation by the tetragonal route, against spontaneous ones inferred from Y-doped HfO2 films: 12% off on 3 values (mark 20%). This met our marks. That polarisation, against √3 times the remanent one of (111) HfO2 films with Ce, Y or Zr: 2.1 times as large on 5 values (mark 20%); the changes are 46% off; 2 of 2 go the right way. This missed our marks. A remanent value counts only the part of a film that is polar and switches."], "members": [{"member": "n = 0 (Zr32O64)", "r²SCAN+rVV10": 66.5, "r²SCAN": 67.8, "PBEsol": 66.2, "LDA": 66.1}, {"member": "n = 1 (Zr30Y2O63)", "r²SCAN+rVV10": 68.5, "r²SCAN": 69.6, "PBEsol": 68.1, "LDA": 68.6}, {"member": "n = 2 (Zr28Y4O62)", "note": "No value, as the reversed state distorted past our own limits for counting it as that phase, or changed its variant."}], "agreement": {"margin": 0.3, "all methods": {"on_each_member's_sign": {"agree": 2, "disagree": 0}, "on_each_pair's_order": {"agree": 1, "disagree": 0}}, "r²SCAN against r²SCAN+rVV10": {"on_each_member's_sign": {"agree": 2, "disagree": 0}, "on_each_pair's_order": {"agree": 1, "disagree": 0}, "mean_difference": 1.2, "mean_absolute_difference_as_percent_of_the_mean_size": 1.8, "mean_absolute_difference_in_changes_between_members_as_percent_of_their_mean_size": 10.0}, "PBEsol against r²SCAN+rVV10": {"on_each_member's_sign": {"agree": 2, "disagree": 0}, "on_each_pair's_order": {"agree": 1, "disagree": 0}, "mean_difference": -0.35, "mean_absolute_difference_as_percent_of_the_mean_size": 0.5, "mean_absolute_difference_in_changes_between_members_as_percent_of_their_mean_size": 5.0}, "LDA against r²SCAN+rVV10": {"on_each_member's_sign": {"agree": 2, "disagree": 0}, "on_each_pair's_order": {"agree": 1, "disagree": 0}, "mean_difference": -0.15, "mean_absolute_difference_as_percent_of_the_mean_size": 0.4, "mean_absolute_difference_in_changes_between_members_as_percent_of_their_mean_size": 25.0}}}]}